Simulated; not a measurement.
{"formula": "HfSiO4", "space_group": "I4_1/a", "property": "band gap", "method": {"name": "HSE06, without phonons or spin–orbit coupling, but for the values that name the coupling", "program": "dft"}, "notes": ["HSE06's band edges were sought on its k-mesh, at points where the ground state's bands lie at or near their edges, and where its own levels pointed to a narrower gap. So a place that symmetry doesn't fix is usually taken from those bands, and is only rough.", "The change that spin–orbit coupling makes to the gap is from HSE06 made self-consistent with it.", "Coordinates of k are in the reciprocal axes of the conventional cell."], "values": {"band_gap_eV": 6.73, "gap_type": "indirect", "valence_top_at": "Γ", "conduction_bottom_at": "near k = (0.33, 0.45, 0.7)", "least_direct_gap_eV": 6.89, "least_direct_gap_at": "Γ", "band_gap_with_spin_orbit_eV": 6.71, "least_direct_gap_with_spin_orbit_eV": 6.87}, "measured": ["Measured on HfSiO4 (amorphous): band gap 6.0 eV."], "structure": {"origin_choice": 2, "cell": {"a": 4.72, "c": 10.461}, "sites": [["Hf", "4a", 0, 0.25, 0.125], ["Si", "4b", 0, 0.25, 0.625], ["O", "16f", 0.1577, 0.0103, 0.2975]], "relaxed_in": "r²SCAN", "starting_structure": "a calculated one from the Alexandria database"}, "ground_state": {"method": "r²SCAN", "program": "dft", "energy_above_hull_meV_per_atom": 71, "band_gap_eV": 5.47, "band_gap_with_spin_orbit_eV": 5.45, "magnetic_order": "none"}, "notes_on_the_results": {"notes": ["The remaining notes are on the crystal's structure and ground state.", "The crystal lies 71 meV per atom above another structure of this formula, a measured one (COD 9000852) in space group I4_1/amd."], "on_the_method": {"known_error": "In our tests on 19 crystals other than halides to which it gave over 6 eV, HSE06 missed the measured gap, mostly an edge of absorption, by 0.65 eV on average, and was usually too narrow."}}, "run_times": {"this_property": ["HSE06 single point with band energies, 2 runs (12 atoms): 12 s (32 k-points, bands at 1 k-point) and 15 s (4×4×4 k-mesh, bands at 3 k-points) on 16 vCPUs (AMD EPYC).", "HSE06+SOC single point with band energies (12 atoms, 32 k-points, bands at 1 k-point): 54 s on 16 vCPUs (AMD EPYC).", "Together these used 22 vCPU-minutes."]}}